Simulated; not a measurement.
{"material": "amorphous Sb₂₂Ge₁₂S₅₃Se₁₃", "family": "selector and phase-change alloys", "design": {"base": "S", "second": "Ge", "second_percent": 12, "third": "Se", "third_percent": 13, "fourth": "Sb", "fourth_percent": 22}, "nominal_atomic_percent": {"Ge": 12.0, "S": 53.0, "Sb": 22.0, "Se": 13.0}, "method": "A learned potential (a NEP) cooled 6 melts of about 100 atoms (starting temperature 1200 K) at 0.7 K/ps, under 0.3 GPa, and another, PET-MAD, annealed them. r²SCAN+rVV10 then relaxed each glass's atoms and volume at 0 K. The melts were cooled under a load, which was chosen to bring six trial glasses near their measured densities. So fast a quench leaves more disorder than a real glass has, and the composition may really crystallise or unmix. VASP then calculated the cells in r²SCAN+rVV10 at one k-point, without spin. A learned potential proposes how the ions follow a strain or a field, and directions in which it slides are pinned. That can leave one cell's modulus a fifth too high. The moduli are Voigt's averages, an upper bound. Neighbours are counted within 0.4 Å of the sum of their covalent radii but not across four-membered rings, and their means are over the atoms. The mean bond length averages each kind of bond's median. The formation energy is from the elements' crystals and molecules, with no correction. The electrons' responses are plain r²SCAN's. The spectrum is of independent electrons on a finer mesh, with the empty bands raised by HSE06's shift. Tauc's line is fitted where α is 100,000 to 400,000 per cm. The index is at 1550 nm, from that spectrum alone. The index leaves out the defects' absorption, below the Tauc gap or under 0.25 eV in r²SCAN. A nearly gapless cell's index can be a fifth from the others'.", "check_against_measurements": {"summary": "Against measurements on chalcogenide films and glasses, this method's mean error, and its root-mean-square error in a change, were: density 3% low and 4% (32 cases, and 1 with no value); Young's modulus 14% low and 20% (32 cases); index 7% high and 11% (18 cases); dielectric constant κ 4% high and 24% (8 cases, and 2 with no value); Tauc gap 22% low and 29% (27 cases). Over amorphous materials of all sorts, they were 1% high and 2% for 50 bond lengths, and 1% high and 13% for 53 coordination numbers. Between like materials the Tauc gap did no better than predicting no change. There were too few cases to judge dielectric constant κ. No formation energy or thermal conductivity was compared.", "properties": {"density": {"bar": "met", "least_change_taken_as_resolved": "10%"}, "Young's modulus": {"bar": "missed, with an error in a change of 20%, against a bar of 13% and 44% for predicting no change", "least_change_taken_as_resolved": "22%"}, "refractive index": {"bar": "missed, with an error in a change of 11%, against a bar of 3.5% and 22% for predicting no change", "least_change_taken_as_resolved": "13%"}, "mean bond length": {"bar": "missed, with an error in a change of 2.7% among films, against a bar of 2% and 22% for predicting no change", "least_change_taken_as_resolved": "4%"}, "mean coordination number": {"bar": "missed, with an error in a change of 13% (15% among films), against a bar of 10% and 69% for predicting no change", "least_change_taken_as_resolved": "17%"}}, "failed": {"Tauc gap, between like materials": "an error in a change of 29%, against a bar of 9% and 24% for predicting no change"}}, "remarks": ["Tauc's line is fitted to the cells' mean r²SCAN spectrum of independent electrons, raised by that much, where α is 100,000 to 400,000 cm⁻¹."], "density_g_per_cm3": {"mean": 3.703, "standard_error": 0.02, "cells": 6}, "youngs_modulus_gpa": {"mean": 17.719, "standard_error": 0.983, "cells": 5}, "refractive_index": {"mean": 2.524, "standard_error": 0.021, "cells": 4}, "static_dielectric_constant": {"mean": 14.112, "standard_error": 1.667, "cells": 4}, "tauc_gap_ev": {"mean": 2.025, "standard_error": 0.061, "cells": 4}, "mean_coordination": {"mean": 2.537, "standard_error": 0.006, "cells": 6}, "mean_bond_length_angstrom": {"mean": 2.401, "standard_error": 0.003, "cells": 6}, "formation_energy_ev_per_atom": {"mean": -0.198, "standard_error": 0.003, "cells": 6}, "neighbours": {"Ge": {"S": {"number": 3.278, "median_distance_angstrom": 2.232}, "Se": {"number": 0.722, "median_distance_angstrom": 2.374}}, "S": {"Ge": {"number": 0.742, "median_distance_angstrom": 2.232}, "S": {"number": 0.151, "median_distance_angstrom": 2.043}, "Sb": {"number": 1.069, "median_distance_angstrom": 2.495}, "Se": {"number": 0.057, "median_distance_angstrom": 2.201}}, "Sb": {"S": {"number": 2.576, "median_distance_angstrom": 2.495}, "Se": {"number": 0.682, "median_distance_angstrom": 2.638}}, "Se": {"Ge": {"number": 0.667, "median_distance_angstrom": 2.374}, "S": {"number": 0.231, "median_distance_angstrom": 2.201}, "Sb": {"number": 1.154, "median_distance_angstrom": 2.638}, "Se": {"number": 0.026, "median_distance_angstrom": 2.425}}}, "spectrum": {"note": "Near and below the gap it includes the defect states that so fast a quench leaves.", "photon_energy_ev": [1.0, 1.5, 2.0, 2.5, 3.0, 3.5, 4.0, 4.5, 5.0], "epsilon_2": [0.813, 1.046, 0.775, 1.351, 3.398, 5.782, 7.674, 8.186, 8.35]}, "notes_on_the_results": {"remarks": ["Cell 6 gave no elastic constants. They came out unstable, which this method's noise can cause.", "HSE06's highest filled and lowest empty levels at Γ, which may be a defect's, lie 1.22, 1.61, 0.92, 0.61 eV apart in the cells. It puts the six levels on each side of the gap 0.52 eV further apart, on average, than r²SCAN does.", "The cells' own indices are 2.519, 2.511, 2.484, 2.581, and those cells' mean density is 3.712 g/cm³."]}, "run_times": ["melt and quench on a learned NEP in LAMMPS, and an anneal on PET-MAD-S 1.6, 6 runs (100 atoms): 1,151 to 1,199 s each on 4 vCPUs (AMD EPYC).", "r²SCAN+rVV10 relaxation in VASP, 6 runs (100 atoms): 498 to 2,830 s each on 16 vCPUs (AMD EPYC).", "r²SCAN response to a field in VASP, 4 runs (100 atoms): 1,514 to 2,933 s each on 16 vCPUs (AMD EPYC).", "r²SCAN+rVV10 force constants in VASP, 4 runs (100 atoms): 380 to 635 s each on 16 vCPUs (AMD EPYC, Intel Xeon).", "r²SCAN+rVV10 elastic constants in VASP, 5 runs (100 atoms): 832 to 1,408 s each on 16 vCPUs (AMD EPYC, Intel Xeon).", "HSE06 levels in VASP, 4 runs (100 atoms): 148 to 256 s each on 16 vCPUs (AMD EPYC, Intel Xeon).", "r²SCAN optical spectrum in VASP, 4 runs (100 atoms): 360 to 624 s each on 16 vCPUs (AMD EPYC, Intel Xeon).", "r²SCAN+rVV10 elastic constants in VASP, with no result: 1,074 s on 16 vCPUs (AMD EPYC)."]}